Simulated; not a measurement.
{"material": "MnAs on AlAs(001)", "family": "semiconductors under one contact", "design": {"semiconductor": "AlAs", "face": "(001)", "contact": "MnAs"}, "method": "Our DFT code. The contact is strained by up to 7% to fit the semiconductor's face, in up to eight orientations. For each, the learned potential PET-MAD searches where the two crystals end and how their outer atoms lie. Cells are ranked by its interface energy plus its energy for straining 1 nm of the contact. The lowest four, of those within 0.4 J/m² of the lowest, are relaxed in r²SCAN with PAW at 480 eV. Each alternates semiconductor and contact, with no vacuum and two interfaces, which are searched separately. Unless the face is polar, its barrier is the mean of the two. The electrostatic potential in the semiconductor's middle places the bulk's HSE06 band edges against r²SCAN's Fermi level, and the result is the mean over the cells. A cell's k-mesh is shifted to leave out the zone's centre and its other high-symmetry points, so that r²SCAN's narrow gap holds the Fermi level back less. VASP supplied the edges' small steps from the k-mesh to the true extrema, and the valence edge's rise by spin–orbit coupling.", "check_against_measurements": {"summary": "The calculated electron barriers were compared with 84 published values, for cleanly laid metals and a few silicides on 16 semiconductors, and their difference between two semiconductors under one contact was 0.42 eV off (root mean square), or 0.38 eV without two partly finished cases. Diamond, SiC, GaN and ZnO were then set aside, as their barriers had been 0.6 to 1.2 eV off in separate checks of changing the contact, and on the other eleven it was 0.30 eV off, against 0.58 eV for predicting none, with barriers that were 0.16 eV too low on average, and nearly 0.4 eV on ZnS, ZnTe and CdTe. The difference between two contacts on one III–V crystal was worse than predicting none, and so was that between two nitrides or other such compounds on Si or Ge. On Ge, counting a later comparison, six of the seven contacts that were calculated under 0.35 eV measure 0.49 to 0.60. The ordered alloys, InAs, GaSb, AlSb, AlP, BP, BAs, BeTe, CdSe, the polar faces of CdS, compound contacts on any of these but Si and Ge, hole barriers, interface energies and the effect of changing the face are unchecked.", "properties": {"electron barrier": {"bar": "missed, with an error in a change of 0.42 eV, against a bar of 0.40 and 1.50 for predicting no change, once two partly finished cases are counted", "least_change_taken_as_resolved": "0.45 eV"}}, "failed": {"a barrier's change between two contacts on one III–V crystal": "an error in a change of 0.22 eV, against a bar of 0.40 and 0.17 for predicting no change", "a barrier's change between two nitrides or other such compounds on Si or Ge": "an error in a change of 0.36 eV, against a bar of 0.40 and 0.26 for predicting no change"}}, "no_result": "1 of its 1 cells gave no result, as their electrons didn't reach self-consistency, their distances or energies were impossible, or their runs were lost.", "run_times": ["structure search with the learned potential PET-MAD (114 atoms): 613 s on 16 vCPUs (AMD EPYC)."]}